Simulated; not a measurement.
{"formula": "C14H15BrN2O2", "space_group": "C2", "property": "refractive index and optical absorption", "method": {"name": "r²SCAN+rVV10 by independent particles, moved to HSE06's gap, without excitons, local fields, phonons or spin–orbit coupling", "program": "dft", "known_error": "In our tests on three crystals of molecules or rare-gas atoms the refractive index was 6 to 9% too high, partly because their relaxed cells are denser than the measured ones."}, "notes": ["Local fields, which are strong in a molecule or a molecular ion, would lower the index most along its bonds, and can halve the birefringence, though they hardly changed a carbonate's.", "The onsets rest on HSE06's gap, which is too narrow in such crystals, and leave out excitons, which lower a real edge and so take back much of that error, or reverse it. In our two tests, that gap lay 0.3 and 0.4 eV above the measured edge of absorption.", "The remaining notes are on the crystal's structure and ground state.", "In a crystal of molecules, the gap in r²SCAN+rVV10 was typically 35 to 45% narrower than by G₀W₀ in our tests."], "values": {"refractive_index_at_long_wavelengths": 1.76, "electronic_permittivity": 3.09, "refractive_index_at_589_nm": 1.81, "refractive_index_at_589_nm_by_polarisation": {"along b": 1.71, "at 11° from a": 1.74, "at 27° from c": 1.96}, "birefringence_at_long_wavelengths": 0.214, "birefringence_at_589_nm": 0.249, "abbe_number": 20, "onset_of_direct_absorption_at_1_per_μm_eV": 3.9, "onset_above_band_gap_eV": 0.03, "onset_of_direct_absorption_at_10_per_μm_eV": 3.94, "direct_absorption_at_589_nm_per_μm": 0, "efficiency_of_an_ideal_solar_cell_0.5_μm_thick_by_direct_absorption_percent": 0.1}, "structure": {"cell": {"a": 14.176, "b": 6.831, "c": 14.098, "beta": 106.59}, "sites": [["C", "4c", 0.0055, 0, 0.1288], ["C", "4c", 0.0188, 0.9974, 0.24], ["C", "4c", 0.0232, 0.2059, 0.2821], ["C", "4c", 0.0652, 0.8838, 0.7378], ["C", "4c", 0.0807, 0.4527, 0.1839], ["C", "4c", 0.1256, 0.1829, 0.4551], ["C", "4c", 0.1573, 0.5904, 0.1713], ["C", "4c", 0.1578, 0.6329, 0.0743], ["C", "4c", 0.1965, 0.2889, 0.324], ["C", "4c", 0.2092, 0.2074, 0.4137], ["C", "4c", 0.217, 0.697, 0.2502], ["C", "4c", 0.2183, 0.7799, 0.0571], ["C", "4c", 0.224, 0.3897, 0.8643], ["C", "4c", 0.225, 0.3482, 0.768], ["H", "4c", -0.0023, 0.8508, 0.1], ["H", "4c", 0.0245, 0.1932, 0.5874], ["H", "4c", 0.0451, 0.2814, 0.7544], ["H", "4c", 0.0608, 0.8833, 0.6591], ["H", "4c", 0.068, 0.0666, 0.1102], ["H", "4c", 0.0607, 0.0818, 0.9095], ["H", "4c", 0.064, 0.7321, 0.7621], ["H", "4c", 0.0884, 0.9255, 0.2778], ["H", "4c", 0.1085, 0.5534, 0.0135], ["H", "4c", 0.1359, 0.948, 0.7788], ["H", "4c", 0.1774, 0.5053, 0.8781], ["H", "4c", 0.1805, 0.4323, 0.7059], ["H", "4c", 0.2176, 0.6674, 0.3258], ["H", "4c", 0.2192, 0.813, 0.9821], ["H", "4c", 0.2576, 0.3354, 0.2979], ["O", "4c", 0.0028, 0.4576, 0.8726], ["O", "4c", 0.1351, 0.1563, 0.5441], ["N", "4c", 0.0368, 0.2094, 0.388], ["N", "4c", 0.1032, 0.3218, 0.2625], ["Br", "4c", 0.1625, 0.6646, 0.5036]], "relaxed_in": "r²SCAN+rVV10", "starting_structure": "a measured one from the Crystallography Open Database"}, "ground_state": {"method": "r²SCAN+rVV10", "program": "dft", "energy_above_hull_meV_per_atom": 216, "magnetic_order": "none"}, "notes_on_the_results": {"notes": ["Every transition is moved up by 0.85 eV, which makes the least direct gap 3.90 eV, as in HSE06. The band gap in HSE06 is 3.87 eV, and without phonons nothing is absorbed between the two.", "The transition across r²SCAN+rVV10's least direct gap, at Γ, is weak: its Kane energy 2|p|²/m is 0.62 eV, as a mean over polarisations. The first transition at that point whose mean Kane energy is 1 eV or more lies 1.87 eV higher. But absorption is strong just above that gap, so the transition across the least direct gap doesn't describe the edge.", "Some polarisation reaches 1 per μm at 3.90 eV, and at 4.02 eV all of them do, a spread of 0.12 eV. The first polarisation lies nearly perpendicular to the ab plane and the last along a, 85° apart.", "Up to 11 eV, the mean ε₂, smoothed by 0.1 eV, has 6 peaks, of which the lowest in energy and the most prominent are 3.0 at 4.1 eV, 1.8 at 4.8 eV, 2.6 at 6.1 eV and 1.4 at 7.5 eV.", "The remaining notes are on the crystal's structure and ground state.", "Its volume ends 8% smaller than in the measured structure from which it began. The calculation leaves out thermal and zero-point expansion."]}, "run_times": {"this_property": ["HSE06 single point with band energies (68 atoms, 15 k-points, bands at 5 k-points): 54 s on 32 vCPUs (Intel Xeon).", "r²SCAN+rVV10 single point with independent-particle optics (68 atoms, 30 k-points, 261 bands, k·p interpolation between the k-points): 2.0 min on 16 vCPUs (Intel Xeon).", "r²SCAN+rVV10 single point with independent-particle optics (68 atoms, 30 k-points, 1 k-point for the optics, 94 empty bands): 30 s on 16 vCPUs (AMD EPYC).", "Together these used 69 vCPU-minutes."]}}